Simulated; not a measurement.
{"material": "amorphous SiO₂/largely crystalline HfO₂ with an oxide layer of 50% Dy and 50% Gd, at 3.6×10¹⁴ cations/cm²", "family": "thinner and thicker dipole layers between amorphous silica and largely crystalline hafnia", "design": {"dopant": "Dy", "codopant": "Gd", "share": 50, "cations": 4}, "added_cations_1e14_per_cm2": {"Dy": 1.81, "Gd": 1.81}, "method": "Learned potentials made this structure. NEP89 quenched the two films, and PET-MAD relaxed them, and then, with every mass set to 25 u, melted the middle of the stack at 5000 K, held it at 3200 K for 4.5 ps, cooled it to 1400 K in 9 ps and then to 100 K, and relaxed it. r²SCAN in VASP at 420 eV (PAW, Γ point, dipole correction) then relaxed it for up to 12 steps, towards 0.12 eV/Å. Atoms tagged 0 stayed where the potentials put them, and those tagged 2 moved as one body. A threshold shift is the vacuum step of a blank, which is the same stack with a layer of HfO₂, less this stack's. The learned potential is poor for open 4f shells, so it melted Y in place of Dy, and only the DFT relaxation tells the two apart. There Dy is trivalent, with its 4f electrons held in the core, so their levels are left out of the gap. The learned potential is poor for open 4f shells, so it melted Y in place of Gd, and only the DFT relaxation tells the two apart. There Gd is trivalent, with its 4f electrons held in the core, so their levels are left out of the gap. Our DFT code has no PAW file of Eu, Gd or Yb with 4f in the core, so VASP calculated these cells. The undoped ones are our DFT code's. The blank's layer has as many cations as this one. What HSE06 adds to the blank is taken from a blank with eight. No cell was tested for whether bonds still join the silica to the hafnia.", "check_against_measurements": "At this dose the method failed its check. With La, Al and Y, mean shifts from the blank were 0.165 V off, where predicting no shift gives 0.166, though the three came out in the measured order. From the stack with no layer, which wasn't the check's zero, they were 0.05 V off. The measured values were interpolated or scaled from other doses, and the other elements and quantities are unchecked at this one. Measured with Dy alone, in other stacks: about −0.25 V from a 1 nm cap, of which an unknown share reached the interface (Van Elshocht et al., Journal of Vacuum Science and Technology B 27, 209, 2009). Measured with Gd alone, in other stacks: about −0.35 V from a cap of unknown dose, though +0.11 V without the gate's silicon overlayer (Caraveo-Frescas et al., Applied Physics Letters, 2012).", "limits": "There is no silicon channel, gate metal or fixed charge, and the layer was put at the interface by hand. The potentials have no explicit long-range electrostatics. PET-MAD's energies favour large dipoles more than r²SCAN's do, so it probably exaggerates differences between layers. The slab's free faces can set its gap. The melt's height is fixed by an assumed volume for each oxide, which the added thickness mostly repeats.", "note": "This is one small glass. Its step scatters from glass to glass by 0.6 to 1.2 V, depending on the layer, so only the mean of many is a prediction. A state's shares are of its weight inside VASP's PAW spheres, and another division would give other shares.", "caution": "Some of these results are doubtful; see the notes after them.", "zero_of_the_shifts": "The blank only adds HfO₂ to HfO₂, which should shift nothing, yet its vacuum step lies 0.21 ± 0.05 V from that of the stack with no layer, for an unknown cause. So the zero of these shifts is unsure by about that much, and those from the blank were mostly more negative than the measured ones.", "threshold_shift_of_all_cells_V": {"mean": -0.305, "standard_error": 0.072, "cells": 127, "mean_from_the_stack_with_no_layer": -0.09}, "r2SCAN": {"vacuum_step_hafnia_less_silica_eV": -0.054, "slab_gap_eV": 4.18, "highest_filled_state_shares": {"Si": 0.0, "O": 0.95, "Hf": 0.05, "Dy": 0.0, "Gd": 0.0}, "lowest_empty_state_shares": {"Si": 0.03, "O": 0.15, "Hf": 0.8, "Dy": 0.02, "Gd": 0.01}, "threshold_shift_V": -1.389, "largest_force_left_eV_per_angstrom": 0.079, "dopants": {"Dy": {"effective_coordination_number": 4.87, "oxygen_bond_angstrom": 2.265, "share_of_its_oxygens_on_Si": 0.45, "share_of_its_oxygens_on_Hf": 0.73}, "Gd": {"effective_coordination_number": 4.53, "oxygen_bond_angstrom": 2.253, "share_of_its_oxygens_on_Si": 0.5, "share_of_its_oxygens_on_Hf": 0.5}}, "Si_O_Si_bridges": 44, "oxygens_on_one_Si": 8, "O_O_bonds": 0}, "structure_from_the_learned_potentials": {"cell_angstrom": [10.5, 10.5, 28.0], "elements": "Si O O O O O O Si O Si O O Si O Si Si O O O O O O O Si O Si Si Si O Si O O Si O Si O O O Si Si O O O O O O Si Si O O O O O O Si Si O O O O O Si Si O O O O Si O Si O Si Hf O O Hf O O Hf Hf Hf O O Hf O O Hf O O O O O O Hf Hf O O Hf O O O O O O O O Hf O O Hf O O Hf Hf O O Hf O O O O O O Hf O Hf O O O Hf O O O Hf Hf Hf Hf O O O O O Hf Hf Dy O O O O Gd Dy Gd O O", "tags": "1110101010101110100110010101011000111110100101100001110011010011010000012111122211122211212122121112111211122212212212112221211112122121212122221111111111", "positions_angstrom": [[7.282, 3.703, 12.164], [2.211, 10.076, 11.471], [2.716, 7.374, 11.767], [4.388, 4.452, 6.296], [4.197, 5.634, 13.053], [7.135, 4.186, 6.229], [2.143, 2.175, 12.073], [8.097, 5.47, 6.605], [6.006, 2.691, 12.106], [2.338, 1.19, 6.041], [6.278, 1.248, 10.023], [5.652, 2.505, 7.674], [5.71, 7.364, 9.863], [7.165, 6.665, 9.957], [0.349, 4.635, 13.785], [0.326, 8.301, 8.666], [8.186, 8.311, 12.065], [5.387, 7.601, 8.274], [7.51, 8.94, 7.207], [6.155, 8.484, 13.679], [1.522, 5.7, 14.077], [2.685, 3.723, 8.008], [7.8, 0.941, 7.798], [1.589, 3.596, 11.258], [9.202, 10.196, 5.652], [5.904, 1.192, 11.584], [0.176, 9.542, 5.983], [3.562, 6.014, 11.621], [9.549, 5.746, 5.904], [2.981, 0.954, 11.248], [9.437, 5.167, 14.36], [5.148, 8.707, 6.012], [6.307, 1.23, 8.445], [0.181, 9.492, 7.597], [1.753, 8.524, 11.218], [6.639, 4.803, 13.194], [9.539, 8.349, 9.668], [4.637, 6.319, 10.468], [7.352, 5.184, 9.349], [5.132, 10.328, 6.268], [8.504, 2.981, 12.857], [1.743, 5.409, 6.068], [5.978, 4.854, 8.51], [2.745, 4.694, 11.099], [0.517, 6.892, 7.875], [3.274, 1.547, 9.775], [5.252, 4.956, 14.086], [0.481, 6.482, 6.301], [0.49, 7.967, 5.516], [2.345, 2.781, 5.583], [3.814, 0.568, 5.723], [5.799, 8.634, 10.901], [1.648, 8.446, 9.598], [0.401, 4.199, 12.143], [2.765, 4.144, 6.438], [6.256, 7.944, 6.943], [7.61, 4.214, 10.63], [5.825, 6.023, 15.15], [8.501, 5.274, 8.18], [4.383, 0.771, 11.996], [6.557, 0.323, 5.606], [7.849, 10.387, 6.536], [6.696, 8.98, 12.244], [0.319, 8.271, 11.915], [1.267, 0.123, 5.411], [1.148, 2.917, 9.838], [5.297, 0.058, 7.894], [2.272, 2.344, 8.754], [1.971, 1.234, 7.624], [5.749, 4.013, 7.12], [7.004, 6.656, 6.325], [9.478, 8.906, 11.215], [10.101, 2.227, 22.154], [5.276, 4.67, 17.786], [8.924, 1.023, 14.801], [8.708, 5.6, 18.45], [10.118, 1.684, 17.114], [3.703, 3.976, 22.58], [2.26, 7.474, 21.059], [4.851, 5.724, 22.147], [4.884, 8.908, 15.339], [7.306, 0.614, 18.873], [7.639, 3.966, 18.995], [10.099, 5.726, 22.162], [6.101, 5.725, 20.562], [6.143, 0.474, 22.528], [0.962, 2.331, 18.35], [1.503, 9.812, 16.874], [8.951, 7.477, 22.589], [9.485, 8.619, 14.938], [8.954, 0.483, 22.588], [2.035, 0.648, 18.935], [8.952, 3.975, 22.584], [4.85, 9.222, 22.152], [0.592, 8.756, 18.362], [0.85, 9.22, 20.577], [7.201, 7.335, 18.772], [6.506, 2.394, 18.336], [4.412, 3.79, 14.936], [0.894, 3.978, 22.527], [10.056, 7.018, 18.785], [0.931, 0.367, 14.259], [4.546, 2.02, 17.921], [3.378, 9.223, 20.765], [7.901, 5.794, 16.68], [4.195, 7.398, 16.615], [1.318, 5.792, 18.321], [8.63, 2.227, 20.765], [0.894, 0.476, 22.527], [7.516, 7.476, 21.055], [10.28, 4.383, 17.957], [3.702, 7.474, 22.579], [10.102, 9.226, 22.164], [3.778, 3.726, 16.949], [8.629, 9.228, 20.778], [3.375, 5.725, 20.763], [10.142, 10.253, 15.755], [0.857, 2.225, 20.571], [2.338, 2.173, 16.693], [5.143, 9.771, 17.511], [0.849, 5.729, 20.575], [3.381, 2.223, 20.77], [6.144, 3.981, 22.527], [3.444, 0.348, 17.399], [3.703, 0.472, 22.583], [7.183, 9.264, 18.059], [6.79, 8.287, 16.284], [3.272, 8.295, 14.424], [2.548, 5.262, 16.702], [7.517, 0.477, 21.06], [2.16, 7.526, 18.987], [8.628, 5.728, 20.774], [6.142, 7.471, 22.523], [2.343, 6.903, 15.447], [7.514, 3.978, 21.055], [5.912, 6.433, 17.14], [4.85, 2.224, 22.159], [0.936, 7.244, 16.775], [6.104, 2.231, 20.577], [7.11, 2.613, 16.552], [0.893, 7.477, 22.537], [6.104, 9.22, 20.57], [2.265, 3.974, 21.054], [2.266, 0.473, 21.056], [2.462, 1.721, 14.485], [6.841, 0.104, 12.303], [3.918, 0.262, 15.412], [2.261, 3.928, 18.836], [9.242, 9.451, 17.651], [9.893, 1.341, 12.903], [8.141, 7.053, 14.705], [8.966, 3.034, 15.677], [0.601, 3.139, 14.432], [9.533, 10.489, 11.306]]}, "structure_after_r2SCAN": {"cell_angstrom": [10.5, 10.5, 28.0], "elements": "Si O O O O O O Si O Si O O Si O Si Si O O O O O O O Si O Si Si Si O Si O O Si O Si O O O Si Si O O O O O O Si Si O O O O O O Si Si O O O O O Si Si O O O O Si O Si O Si Hf O O Hf O O Hf Hf Hf O O Hf O O Hf O O O O O O Hf Hf O O Hf O O O O O O O O Hf O O Hf O O Hf Hf O O Hf O O O O O O Hf O Hf O O O Hf O O O Hf Hf Hf Hf O O O O O Hf Hf Dy O O O O Gd Dy Gd O O", "tags": "1110101010101110100110010101011000111110100101100001110011010011010000012111122211122211212122121112111211122212212212112221211112122121212122221111111111", "positions_angstrom": [[7.379, 3.774, 12.153], [2.267, 10.144, 11.4], [2.791, 7.451, 11.687], [4.388, 4.452, 6.296], [4.253, 5.781, 13.077], [7.135, 4.186, 6.229], [2.175, 2.267, 12.003], [8.097, 5.47, 6.605], [6.137, 2.721, 12.129], [2.338, 1.19, 6.041], [6.273, 1.276, 10.018], [5.652, 2.505, 7.674], [5.751, 7.384, 9.855], [7.202, 6.68, 9.931], [0.482, 4.859, 13.639], [0.326, 8.301, 8.666], [8.253, 8.364, 12.029], [5.387, 7.601, 8.274], [7.51, 8.94, 7.207], [6.252, 8.509, 13.616], [1.638, 5.957, 13.844], [2.685, 3.723, 8.008], [7.8, 0.941, 7.798], [1.643, 3.688, 11.188], [9.202, 10.196, 5.652], [5.954, 1.246, 11.592], [0.176, 9.542, 5.983], [3.62, 6.079, 11.626], [9.549, 5.746, 5.904], [3.026, 1.024, 11.233], [9.567, 5.394, 14.193], [5.148, 8.707, 6.012], [6.307, 1.23, 8.445], [0.181, 9.492, 7.597], [1.808, 8.592, 11.176], [6.678, 4.925, 13.053], [9.553, 8.353, 9.665], [4.716, 6.332, 10.483], [7.362, 5.188, 9.345], [5.132, 10.328, 6.268], [8.626, 3.134, 12.88], [1.743, 5.409, 6.068], [5.978, 4.854, 8.51], [2.849, 4.734, 11.084], [0.517, 6.892, 7.875], [3.317, 1.597, 9.751], [5.365, 5.066, 14.04], [0.481, 6.482, 6.301], [0.49, 7.967, 5.516], [2.345, 2.781, 5.583], [3.814, 0.568, 5.723], [5.862, 8.683, 10.847], [1.666, 8.487, 9.559], [0.448, 4.351, 12.007], [2.765, 4.144, 6.438], [6.256, 7.944, 6.943], [7.674, 4.21, 10.592], [6.0, 6.095, 15.089], [8.501, 5.274, 8.18], [4.416, 0.892, 12.01], [6.557, 0.323, 5.606], [7.849, 10.387, 6.536], [6.758, 9.019, 12.189], [0.382, 8.358, 11.887], [1.267, 0.123, 5.411], [1.152, 2.952, 9.809], [5.297, 0.058, 7.894], [2.272, 2.344, 8.754], [1.971, 1.234, 7.624], [5.749, 4.013, 7.12], [7.004, 6.656, 6.325], [9.534, 8.973, 11.189], [10.335, 2.466, 21.92], [5.477, 4.858, 17.653], [9.123, 1.176, 14.632], [8.948, 5.813, 18.266], [10.314, 1.893, 16.928], [3.937, 4.214, 22.347], [2.494, 7.713, 20.825], [5.085, 5.963, 21.913], [5.044, 9.114, 15.247], [7.522, 0.847, 18.659], [7.871, 4.179, 18.769], [10.333, 5.965, 21.929], [6.335, 5.964, 20.328], [6.377, 0.712, 22.294], [1.133, 2.575, 18.149], [1.694, 10.037, 16.721], [9.185, 7.716, 22.356], [9.658, 8.838, 14.785], [9.188, 0.722, 22.355], [2.238, 0.9, 18.743], [9.186, 4.214, 22.35], [5.084, 9.46, 21.919], [0.798, 8.975, 18.179], [1.084, 9.458, 20.344], [7.461, 7.565, 18.602], [6.694, 2.623, 18.15], [4.538, 3.88, 14.849], [1.128, 4.216, 22.293], [10.297, 7.228, 18.536], [1.143, 0.601, 14.136], [4.747, 2.213, 17.774], [3.612, 9.462, 20.531], [8.106, 6.02, 16.526], [4.404, 7.577, 16.44], [1.543, 6.034, 18.08], [8.864, 2.466, 20.531], [1.128, 0.715, 22.293], [7.75, 7.715, 20.822], [10.523, 4.593, 17.799], [3.936, 7.713, 22.346], [10.336, 9.464, 21.93], [3.935, 3.927, 16.904], [8.863, 9.467, 20.544], [3.609, 5.963, 20.53], [10.355, 10.455, 15.606], [1.091, 2.464, 20.338], [2.52, 2.39, 16.557], [5.324, 9.97, 17.356], [1.083, 5.968, 20.342], [3.615, 2.462, 20.537], [6.378, 4.22, 22.294], [3.642, 0.57, 17.255], [3.937, 0.711, 22.35], [7.385, 9.482, 17.898], [6.964, 8.477, 16.154], [3.448, 8.539, 14.283], [2.758, 5.468, 16.474], [7.751, 0.716, 20.827], [2.374, 7.752, 18.773], [8.862, 5.966, 20.54], [6.376, 7.71, 22.289], [2.557, 7.083, 15.227], [7.748, 4.216, 20.822], [6.113, 6.621, 17.02], [5.084, 2.463, 21.926], [1.184, 7.469, 16.553], [6.338, 2.47, 20.343], [7.231, 2.768, 16.345], [1.127, 7.715, 22.303], [6.338, 9.459, 20.336], [2.499, 4.213, 20.821], [2.5, 0.712, 20.823], [2.681, 1.976, 14.396], [6.877, 0.137, 12.272], [4.088, 0.474, 15.285], [2.511, 4.16, 18.614], [9.443, 9.656, 17.474], [10.108, 1.5, 12.745], [8.313, 7.272, 14.582], [9.094, 3.242, 15.468], [0.807, 3.396, 14.311], [9.576, 10.557, 11.22]]}, "notes_on_the_results": {"known_limit": "Where our DFT code holds a lanthanide's 4f shell in the core, it uses pslibrary's PAW files with an added f projector. That projector was set by agreement with VASP, so a repeat in VASP isn't wholly independent. "}, "run_times": ["melt and quench of 2 cells with the learned potential PET-MAD, 64 runs (154 atoms): 1,922 to 4,210 s each on 4 vCPUs (AMD EPYC, Intel Xeon).", "r²SCAN relaxation in VASP, 128 runs (154 atoms): 624 to 10,352 s each on 16 vCPUs (AMD EPYC, Intel Xeon).", "HSE06 single point in VASP, 4 runs (154 atoms): 999 to 1,909 s each on 16 vCPUs (AMD EPYC, Intel Xeon)."]}